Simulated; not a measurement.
{"formula": "In3AsSe3", "space_group": "Cm", "property": "point defect", "of": {"defect": "F on Se's site", "site": ["Se", "2a", 0.1847, 0, 0.0887]}, "method": {"name": "r²SCAN+rVV10 supercell at one k-point, searched from several starting structures in PBEsol, corrected for its size, and set against HSE06's band edges", "program": "VASP 6.6.1, with our DFT code for the band edges and the permittivity, and pydefect 0.10.1 for the correction", "known_error": "Twenty donors' levels were 0.15 eV from measured ones on average, but the seven deeper than 0.1 eV were 0.4 off and the worst 1.4; formation energies were 0.5 eV off for Schottky and Frenkel pairs, nearly all in halides, and a like calculation of neutral oxygen vacancies was 0.8 eV off."}, "notes": ["Only the nearest neighbours are listed, so longer bonds may be left out."], "caution": "Some of these results are doubtful; see the notes after them.", "values": {"stable_charges": null, "transition_levels": null, "formation_energy_with_fermi_level_at_valence_band_top_eV": null, "formation_energy_with_fermi_level_in_mid_gap_eV": null}, "structure": {"cell": {"a": 13.842, "b": 4.151, "c": 7.222, "beta": 100.05}, "sites": [["In", "2a", 0, 0, 0], ["In", "2a", 0.2285, 0, 0.7639], ["In", "2a", 0.488, 0, 0.4961], ["As", "2a", 0.4215, 0, 0.8107], ["Se", "2a", 0.1847, 0, 0.0887], ["Se", "2a", 0.6791, 0, 0.5337], ["Se", "2a", 0.9121, 0, 0.2988]], "relaxed_in": "r²SCAN+rVV10", "starting_structure": "a calculated one from the Materials Project"}, "ground_state": {"method": "r²SCAN+rVV10", "program": "our DFT code", "energy_above_hull_meV_per_atom": 18, "magnetic_order": "none"}, "notes_on_the_results": {"notes": ["Charges from +3 to −1 were calculated, in a supercell of 56 atoms whose images lie 11.0 Å apart. There, at one mean-value k-point, away from Γ, VASP relaxed 18 defect structures with PBEsol, and then, with r²SCAN+rVV10, the best at each charge that the defect held. A relaxation stops, often at its first step in the second functional, once it is predicted to gain under 4 meV more in the first or 8 meV in the second, and that gain is counted. One that runs out of steps may have up to 50 meV left. The size correction (after Kumagai and Oba) uses a static permittivity of 10.1 to 16.7 by axis, from our DFT code's perturbation theory with r²SCAN. That functional gives this crystal a direct gap of only 0.50 eV, so the permittivity is a rough one, from a coarse k-mesh that avoids the points of high symmetry. Of three sites it is on the one that is lowest at a charge of +1, by 1.01 and 1.03 eV in PBEsol. Its other charges were started only there, and on another site its levels may differ.", "The band edges are HSE06's, by our DFT code, 0.9 eV apart. Aligned by the mean electrostatic potential, HSE06's valence-band top lies 0.29 eV below r²SCAN+rVV10's, and its conduction-band bottom 0.18 eV above r²SCAN+rVV10's, whose gap is 0.43 eV with the supercell's settings. Unless it is said below, a deep level stays put while those edges move, so its depth changes by that edge's shift.", "The defect's levels aren't settled, since at a charge of +3 the whole cell rearranged. Started from the same rearrangement, the perfect supercell gains nothing that matters in PBEsol, so the rearrangement is the defect's own, and reaches too far for this cell.", "The study goes on without counting those runs of the defect, so none of the numbers below is settled. That leaves no calculated state at a charge of +3, though one there may be stable. It may lie far lower, so any formation energy below may be far too high, and any charge beyond those that were calculated is a guess. As the Fermi level rises through the gap, the defect's charge goes from +1 to 0. (+1/0) is shallow: no deeper state of its electron was found, and a hydrogen-like model with a calculated band mass of 0.12 free-electron masses binds it by roughly 0.011 eV.", "At a charge of +1, it has 2 In at 2.14 Å, where Se had 2 In at 2.52 Å, and lies 1.3 Å off the site.", "Formation energy, not settled: 0.30 eV with the Fermi level in mid-gap (−0.15 eV at the valence-band top and 0.74 eV at the conduction-band bottom), under the conditions of growth that favour the defect most, with chemical potentials, counted from the elements at 0 K, of −3.59 eV for F and −0.75 eV for Se, in equilibrium with solid In₂Se₃ (structure by analogy), solid InF₃ from the Materials Project and solid InSe from the Materials Project. Where the energy is below zero, the defect would form until it had moved the Fermi level. These energies put the crystal 18 meV per atom above its competing phases of other formulas, which is within the functional's error, so it is taken as level with them, which narrows the chemical potentials' range or fixes them.", "At a charge of +3 at least one starting structure didn't settle, or rearranged the whole cell, and is left out.", "These further numbers aren't settled. A state at a charge of +3 isn't counted, since the whole cell rearranged. If it is counted, then by r²SCAN+rVV10's own states, at +3, +1, 0 and −1, (+3/+1) lies 0.14 eV above the valence-band top.", "The remaining notes are on the crystal's structure and ground state.", "In r²SCAN+rVV10, a gap as narrow as this crystal's is often half the real one, or less."]}, "run_times": {"this_property": ["Our DFT code, r²SCAN single point, 2 runs (7 atoms): 6 s (48 k-points) and 22 s (200 k-points) on 4 vCPUs (Intel Xeon).", "Our DFT code, r²SCAN single point with band energies, 3 runs (7 atoms): from 18 s (120 k-points, bands at 16 k-points) to 27 s (120 k-points, bands at 194 k-points) on 4 vCPUs, summing to 69 s.", "Our DFT code, HSE06 single point with band energies (7 atoms, 80 k-points, bands at 1 k-point): 2.5 min on 16 vCPUs (AMD EPYC).", "Our DFT code, r²SCAN DFPT permittivity and Born charges with their ground state (7 atoms, 48 k-points): 6.0 min on 4 vCPUs (Intel Xeon Platinum 8488C).", "Our DFT code, r²SCAN DFPT Γ-point phonons with their ground state (7 atoms, 48 k-points): 37 min on 4 vCPUs (Intel Xeon).", "pydefect, finite-size charge corrections, 28 runs: 2 to 3 s each on 4 vCPUs (AMD EPYC), summing to 57 s.", "Its runs, timed or not, include those on the perfect crystal, and any on an element, but not those behind its hull of competing phases."]}}